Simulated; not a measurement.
{"formula": "VPd4Ag", "space_group": "Pmmm", "property": "magnetic moments under pressure", "method": {"name": "r²SCAN, from cells of slightly less and more volume with the shape and atoms relaxed, at 0 K", "program": "dft", "known_error": "In our tests of r²SCAN on three strongly magnetic metals, the net moment's fall with pressure was within 12% of the measured one in two of them, but three times too small in YFe₂, and in 29 crystals whose d ln m/d ln V was 1 or more, another meta-GGA found no magnetic order in half, and typically differed by a factor of two in the rest."}, "notes": ["The remaining notes are on the crystal's structure and ground state.", "r²SCAN can give a metal moments that are too large, or that the real one lacks, and can choose the wrong order."], "structure": {"cell": {"a": 2.774, "b": 3.916, "c": 8.306}, "sites": [["V", "1a", 0, 0, 0], ["Pd", "2q", 0, 0, 0.3224], ["Pd", "2t", 0.5, 0.5, 0.1589], ["Ag", "1h", 0.5, 0.5, 0.5]], "relaxed_in": "r²SCAN", "starting_structure": "a calculated one from the Alexandria database"}, "values": {"log_moment_slope_with_log_volume": 2.12, "hydrostatic_bulk_modulus_GPa": 163}, "ground_state": {"method": "r²SCAN", "program": "dft", "energy_above_hull_meV_per_atom": 31, "magnetic_order": "antiferromagnetic"}, "notes_on_the_results": {"notes": ["With 2% less and more volume (steps of 0.02 in ln V), and the shape and atoms relaxed, in the same magnetic order, the pressure changes by +3.44 and −3.08 GPa, which is a bulk modulus of 163 GPa. Each 1% of volume changes a by 0.34%, b by 0.31% and c by 0.35%.", "The integral of the spin density's size, which is 0.34 μB per atom, changes by −4.35% when squeezed and by +4.14% when stretched, so d ln m/d ln V is 2.12."]}, "run_times": {"this_property": ["r²SCAN relaxation in a fixed cell, 8 runs (12 atoms, 486 k-points, spin-polarised): from 25 s (1 step) to 54 s (3 steps) on 16 vCPUs, summing to 5.2 min."]}}